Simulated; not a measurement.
{"formula": "HoMnO3", "space_group": "P6_3cm", "property": "a first look at the mean thermal expansion and, from orthorhombic up, each axis's", "method": {"name": "quasi-harmonic phonons in a learned potential, starting from the crystal as relaxed in r²SCAN+U (U = 1.7 eV on Mn)", "program": "the learned potential PET-OMat", "settings": {"potential": "PET-OMat"}, "run_in": "PET-OMat", "by_quantity": ["bulk modulus: PET-OMat, Reuss's bound at 300 K, on a structure that the potential relaxed and DFT didn't", "Grüneisen parameter: PET-OMat, quasi-harmonic to first order, on a structure that the potential relaxed and DFT didn't, at 300 K", "heat capacity: PET-OMat, quasi-harmonic to first order, at constant pressure, on a structure that the potential relaxed and DFT didn't, at 300 K", "linear thermal expansion: PET-OMat, quasi-harmonic to first order, on a structure that the potential relaxed and DFT didn't, at 300 K; a mean over directions", "mean linear thermal expansion: PET-OMat, quasi-harmonic to first order, on a structure that the potential relaxed and DFT didn't; a mean over directions"], "in_general": "The potential, not DFT, relaxes the crystal, whose phonons are calculated with it pulled and pushed. Grüneisen's relation gives the expansion, at the volume of 0 K. A potential's phonons can change erratically with strain. Which axis expands most is often wrong. The potential gives the forces and stresses. Our own scripts relax the crystal and take its compliance and force constants by finite differences, phonopy interpolates those, and the scripts sum over the modes.", "caveats": ["This first-order formula was chosen here over the full quasi-harmonic one because it matched measured expansions better, and this crystal may have been among those compared.", "Our PAW files hold the 4f electrons of Ho in the core, as those of a trivalent ion, so its 4f moments and levels are left out unless a method treats that shell by name."]}, "caution": "Some of these results are doubtful; see the notes after them.", "structure": {"cell": {"a": 6.103, "c": 11.412}, "sites": [["Ho", "2a", 0, 0, 0], ["Ho", "4b", "1/3", "2/3", 0.0455], ["Mn", "6c", 0.3336, 0, 0.2759], ["O", "2a", 0, 0, 0.3001], ["O", "4b", "1/3", "2/3", 0.2553], ["O", "6c", 0.3054, 0, 0.1122], ["O", "6c", 0.3606, 0, 0.4394]], "relaxed_in": "r²SCAN+U (U = 1.7 eV on Mn)", "starting_structure": "a measured one from the Crystallography Open Database"}, "values": {"mean_linear_thermal_expansion_at_300_K_by_a_learned_potential_in_10⁻⁶/K": 8.2, "mean_linear_thermal_expansion_from_300_to_1000_K_by_a_learned_potential_in_10⁻⁶/K": 9.6, "mean_Grüneisen_parameter_at_300_K_by_a_learned_potential": 1.38, "thermal_pressure_coefficient_at_300_K_by_a_learned_potential_in_MPa/K": 3.58, "Reuss_bulk_modulus_at_300_K_by_a_learned_potential_in_GPa": "142.9 (and 149.7 at 0 K without vibrations)", "heat_capacity_at_constant_pressure_at_300_K_by_a_learned_potential_in_J/(K·mol_of_atoms)": 20.3, "thermal_expansion_along_a_at_300_K_by_a_learned_potential_in_10⁻⁶/K": 10.7, "thermal_expansion_along_b_at_300_K_by_a_learned_potential_in_10⁻⁶/K": 10.7, "thermal_expansion_along_c_at_300_K_by_a_learned_potential_in_10⁻⁶/K": 3.3}, "notes_on_the_results": {"notes": ["Thermal expansion, quasi-harmonic to first order, in the learned potential PET-OMat, which learned PBE. The potential itself relaxed the crystal, to 12.74 Å³ per atom, and every value here is for that structure, which DFT didn't relax. The phonons are on a dense mesh, with the crystal pulled and pushed a little. The axes are those of its cell in P6_3cm, with a = 6.19 and c = 11.53 Å. The values along them are very unsure: the length of our pulls alone can part two equivalent directions by 10 × 10⁻⁶/K, as it did when hcp Zr was treated as orthorhombic. It leaves out electrons, spins, defects, melting and other changes of phase, and any anharmonicity beyond the modes' shift with strain. PET-OMat learned the oxides and fluorides of Mn with a Hubbard U. PET-OMat takes no spins as input, and learned mostly from parallel ones.", "At 300 K the mean linear coefficient is 8.2 × 10⁻⁶/K: 10.7 across c and 3.3 along c. The mean coefficient is 3.1 at 100 K, 6.6 at 200 K, 9.0 at 400 K, 9.4 at 500 K, 9.8 at 700 K, 10.0 at 1000 K and 10.1 at 1300 K, and averages 9.6 from 300 to 1000 K. The modes and the stiffness are kept as at 0 K, so a real crystal's coefficient usually rises further when hot.", "At 300 K the coefficient is the mean Grüneisen parameter, 1.38, times the heat capacity, 2.60 J/(K cm³), over three times the bulk modulus, 145.3 GPa by Reuss's bound, all at the volume that zero-point motion gives at 0 K. The first two multiply to the thermal pressure coefficient, by which the pressure rises at fixed volume: 3.58 MPa/K.", "The lowest third of the modes, at 143 cm⁻¹ on average and with 56% of their kinetic energy on Ho, have a Grüneisen parameter of 1.16, and add 2.7 × 10⁻⁶/K to the mean coefficient. For the middle third (319 cm⁻¹, 76% on O) those are 1.73 and 3.5, and for the highest (500 cm⁻¹, 92% on O) 1.26 and 2.0.", "If the cell were held, the thermal pressure would grow by 3.68 across c and 3.23 along c, in MPa/K. The compliances that turn that into strain, at the volume of 0 K, are S₁₁ + S₁₂ = 4.30, S₁₃ = −1.59 and S₃₃ = 4.65 per TPa.", "Zero-point motion changes the static crystal's volume by +0.72%, and warming to 300 K by a further +0.41%. That takes the bulk modulus from the static crystal's 149.7 GPa to 142.9. The heat capacity at 300 K is 20.1 J/(K·mol of atoms) at constant volume, and 20.3 at constant pressure."], "on_the_method": {"caveats": ["The phonons are on a dense mesh, with the crystal pulled and pushed a little. The axes are those of its cell in P6_3cm, with a = 6.19 and c = 11.53 Å. The values along them are very unsure: the length of our pulls alone can part two equivalent directions by 10 × 10⁻⁶/K, as it did when hcp Zr was treated as orthorhombic. It leaves out electrons, spins, defects, melting and other changes of phase, and any anharmonicity beyond the modes' shift with strain."]}}, "run_times": {"this_calculation": ["The learned potential PET-OMat, relaxation (30 atoms): 17 s on 4 vCPUs (AMD EPYC).", "The learned potential PET-OMat, relaxation, and quasi-harmonic phonons in supercells (30-atom unit cell): 8.0 min on 4 vCPUs (AMD EPYC).", "Together these used 33 vCPU-minutes."]}}